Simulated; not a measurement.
{"formula": "BaPdCuP2", "space_group": "I-4m2", "property": "Bader charges", "method": {"name": "r²SCAN, with Bader's analysis of the density", "program": "our DFT code", "known_error": "In our tests on over 100 crystals, our DFT code's and VASP's mean charges of an element differed by 0.01 e in the median, and by about 0.3 e at most, in perchlorates, where our DFT code's match a calculation with all the electrons."}, "notes": ["A Bader charge is not an oxidation state: in a salt it's usually smaller, and in an alloy it also counts how the atoms share the space.", "Our own script averages the atoms' charges, and gives any maximum of the density on a bond between two like atoms of a non-metal or metalloid to those atoms.", "Electrons between the atoms, as in an electride, count as an atom's unless the density has a maximum there."], "values": {"mean_charges_e": {"Ba": 1.26, "Pd": -0.24, "Cu": 0.27, "P": -0.64}, "mean_basin_volumes_Å3": {"Ba": 22.5, "Pd": 18.1, "Cu": 13.4, "P": 19.4}}, "structure": {"cell": {"a": 4.328, "c": 9.898}, "sites": [["Ba", "2a", 0, 0, 0], ["Pd", "2c", 0, 0.5, 0.25], ["Cu", "2d", 0, 0.5, 0.75], ["P", "4e", 0, 0, 0.3793]], "relaxed_in": "r²SCAN", "starting_structure": "a calculated one from the Alexandria database"}, "ground_state": {"method": "r²SCAN", "program": "our DFT code", "energy_above_hull_meV_per_atom": 89, "magnetic_order": "none"}, "run_times": {"this_property": ["Our DFT code, r²SCAN single point with Bader charges (5 atoms, 972 k-points): 18 s on 4 vCPUs (AMD EPYC)."]}}